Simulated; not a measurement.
{"formula": "Pd2CuGe", "space_group": "Cmcm", "property": "orbital make-up of the electronic states", "method": {"name": "r²SCAN, with Löwdin's projections of the states", "program": "our DFT code", "known_error": "In our tests on 61 crystals, our DFT code and VASP agreed within 0.05 eV on a centre and 1 point on a share nine times in ten, but another choice of orbitals often changes a share by 10 to 60% of itself, and typically moves a centre by 0.1 eV, or by 0.3 for an early metal's d and 0.7 for a metal's p."}, "notes": ["Our DFT code projects the states on free atoms' orbitals, made orthogonal by Löwdin's method, and our own script averages over energy, so counts and shares are approximate.", "A shell's centre is the mean energy of the middle 80% of its filled states, over all its element's atoms, and its marks are the means around their 10% and 90% points. Its count includes its share of the bonds, so a formally empty shell has one too.", "Energies are from the Fermi level, and states are counted down to −12 eV, or −17 for Ge 4s and Ge 4p. A shell may have gaps between its marks, so its centre is a mean and needn't be a level. Weight in a distant band can pull a mark far out, and the centre too.", "Densities of states are of both spins, and are converged to about 5%, except beside narrow peaks and in dips. Those at the Fermi level are averaged over about 0.1 eV, so beside a steep edge they take in its tail.", "The rest of the states lies in shells that aren't named, such as most elements' outer s, or in no orbital, as between the atoms. Most metals' empty p shells aren't projected on, so their neighbours' counts and shares take in part of that weight."], "structure": {"cell": {"a": 7.085, "b": 8.04, "c": 3.952}, "sites": [["Pd", "8g", 0.2119, 0.1225, 0.25], ["Cu", "4c", 0, 0.4043, 0.25], ["Ge", "4c", 0, 0.8111, 0.25]], "relaxed_in": "r²SCAN", "starting_structure": "a calculated one from the Alexandria database"}, "values": {"filled_shells": {"Pd 4d": {"electrons_per_atom": 9.3, "centre_eV": -3.6, "lower_mark_eV": -5.6, "upper_mark_eV": -1.7}, "Cu 3d": {"electrons_per_atom": 9.8, "centre_eV": -2.79, "lower_mark_eV": -4.3, "upper_mark_eV": -1.8}, "Ge 4s": {"electrons_per_atom": 1.5, "centre_eV": -9.46, "lower_mark_eV": -11.1, "upper_mark_eV": -2.1}, "Ge 4p": {"electrons_per_atom": 2.8, "centre_eV": -4.56, "lower_mark_eV": -6.7, "upper_mark_eV": -0.8}}, "states_at_the_fermi_level_per_eV_per_atom": 0.49, "mean_states_per_eV_per_atom_in_ranges_from_the_fermi_level": {"−1.5 to 0 eV": 0.4, "−0.3 to 0 eV": 0.41, "0 to 0.3 eV": 0.42, "0 to 1.5 eV": 0.34}, "shares_at_the_fermi_level_percent": {"Pd 4d": 42, "Ge 4p": 28, "Cu 3d": 6, "Ge 4s": 6, "the rest": 19}, "states_at_the_fermi_level_per_eV_per_atom_of_its_element": {"Pd 4d": 0.41, "Cu 3d": 0.12, "Ge 4s": 0.11, "Ge 4p": 0.55}}, "ground_state": {"method": "r²SCAN", "program": "our DFT code", "energy_above_hull_meV_per_atom": 75, "magnetic_order": "none"}, "notes_on_the_results": {"notes": ["Within 1.5 eV of the Fermi level the density of states, per eV and atom and averaged over about 0.1 eV, is highest (0.80) at the lower end of that range. Within 1.5 eV of the Fermi level it is lowest (0.26) at the upper end of that range."]}, "run_times": {"this_property": ["Our DFT code, r²SCAN single point with density of states (8 atoms, 441 k-points, 2,873-point k-mesh for the density of states): 15 s on 16 vCPUs (AMD EPYC)."]}}